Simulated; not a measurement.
{"step": "CH2CH* → CH2C* + H*", "face": "D0₂₃-ZrAl₃(110)", "about": "Part of a network of reactions for the thermal atomic layer deposition of ZrAl3 on itself. The slab was cut from the crystal at rev-vdW-DF2's lattice (a = 4.007, c = 17.296 Å), and is 8.6 Å thick, with its lowest 57% of atoms held and Al outermost. In rev-vdW-DF2 it had the lowest surface energy of 26 endings of 5 low-index faces that aren't polar, each in its smallest cell, at chemical potentials midway between those of the film's equilibria with its two neighbouring solids. In rev-vdW-DF2's tests of this slab with Cl, CO and an adatom, a finer k-mesh than the energies' moved an energy of adsorption by up to 0.03 eV (1.9%), a wider cell (where the site was the same) by 0.01 eV (0.7%), and more held layers by 0.05 eV (3.6%), where the percentages are of those energies' mean size. The film is taken to be this form of the crystal, though it may grow in another, or be amorphous.", "method": "Plane-wave PAW DFT in our DFT code. rev-vdW-DF2 made the structures and vibrations, from starts that learned potentials proposed, and r²SCAN+rVV10, optB88-vdW and RPBE are single points on those structures. optB88-vdW is close kin to rev-vdW-DF2, so their agreement shows little, and RPBE has no dispersion, so it binds large fragments too weakly. A star marks what is adsorbed. Each fragment is alone in its cell on a clean face, where a film that grows is crowded and rough. Energies are electronic, with no zero-point energy unless they say so. The slab is Al66Zr18, with its lowest 48 atoms held, in a cell of 1.47 nm² by 25 Å, with a dipole correction. Its k-mesh is 2×2 shifted for structures and 3×3 shifted for energies, which are extrapolated from a Gaussian smearing of 0.2 eV. Each energy had a search for lower electronic states. rev-vdW-DF2's also tested for a magnet, and the other methods have spin only where it found one. Wavenumbers are with the slab held still, so by the reduced mass the stretch of a bond to one of its atoms is too low, by up to about half where that atom is much the lighter. Reactants and products are each at their lowest found, and apart, from runs that aren't among those timed here. Atoms count as bonded within 1.22 times the sum of their covalent radii plus 0.1 Å, and hollows of different stacking aren't told apart.", "search": "The learned potential PET-MAD began 18 scans and 40 guesses with the bonds half made, and refined the lowest, which it also tried at 24 other places. Another learned potential climbed from 32 copies of the lowest tops. DFT tried 2 of the lowest paths, and a lower one may exist. Moves between sites and conformers are taken to be faster than the step. One calculator jumped between all these structures, which is the likely cause of any warning on its trajectory's energy.", "known_errors": ["Against 15 barriers of small molecules on Ru, Rh, Ir and NiAl, derived from measurements (three are those of functionals that match molecular beams, one of them RPBE), the mean absolute error was 0.41 eV (46% of the mean size) in rev-vdW-DF2, 0.50 (55%) in r²SCAN+rVV10, 0.35 (39%) in optB88-vdW and 0.16 (18%) in RPBE. On average rev-vdW-DF2 put the 7 from the gas 0.56 eV (77%) too low, the 5 splittings on the surface 0.29 eV (31%) too low and the 3 recombinations 0.28 eV (22%) too high. In rev-vdW-DF2, 29 differences between them of over 0.2 eV (0.87 on average) were 58% off, and 86% had the right sign. So rev-vdW-DF2 missed our pass mark (0.2 eV and 25%, with differences under 50% off and 85% right in sign). RPBE met it. Trends between faces are barely tested. No measured case had a halogen, a precursor or a large ligand, or was on Mo or a silicide.", "A random 162 steps were searched again on PET-MAD alone, about three times as hard and from another seed. In rev-vdW-DF2 its top was over 0.1 eV lower (about 14% of a typical barrier) in 24, and that much higher in 11. Only 10 of the lower ones were converged saddles that lead to the products, and those were at most 0.5 eV lower.", "As a test of the program alone, VASP made r²SCAN+rVV10 single points on the same structures for 1099 steps of smaller fragments without spin. Its barriers differed from our DFT code's by a mean 0.004 eV (0.6% of their mean size), and by at most 0.03."], "outcome": "The top is a saddle that was converged on DFT's forces, with a negative curvature along its mode. DFT relaxations from its two sides gave the structures before and after it. Those could stop at 0.05 eV/Å, so either may be a shelf and no true minimum.", "top_above_the_reactants_eV": {"rev-vdW-DF2": 0.8, "r²SCAN+rVV10": 0.9, "optB88-vdW": 0.84, "RPBE": 1.01, "range": "0.21 eV, 24% of their mean size (0.10 eV without RPBE)"}, "reaction_energy_eV": {"rev-vdW-DF2": 0.07, "r²SCAN+rVV10": 0.15, "optB88-vdW": 0.07, "RPBE": 0.33, "range": "0.26 eV, 168% of their mean size (0.08 eV without RPBE)", "signs": "agree"}, "rates": {"about": "By transition-state theory, at kT/h over the highest in free energy of the top and the two sides, with no tunnelling, diffusion or count of equivalent paths. Where two fragments meet, a constant is per site, and is to be multiplied by both coverages. The adsorbate's atoms vibrate harmonically on a rigid slab, with imaginary modes and those under 50 cm⁻¹ raised to that, which understates the entropy of what is loosely bound.", "°C": [200, 300, 400], "forward": {"rev-vdW-DF2_zero_point_change_to_the_top_eV": -0.18, "rev-vdW-DF2_prefactor_over_the_top_at_300_°C_per_s": "3.7e+12", "log10_rate_constant_per_s": {"rev-vdW-DF2": [5.9, 7.1, 7.9], "r²SCAN+rVV10": [4.8, 6.2, 7.2], "optB88-vdW": [5.4, 6.7, 7.6], "RPBE": [3.7, 5.3, 6.4], "range": [2.2, 1.8, 1.5], "range_without_RPBE": [1.1, 0.9, 0.7]}}, "backward": {"rev-vdW-DF2_zero_point_change_to_the_top_eV": -0.03, "rev-vdW-DF2_prefactor_over_the_top_at_300_°C_per_s": "9.4e+12", "log10_rate_constant_per_s": {"rev-vdW-DF2": [5.5, 6.8, 7.8], "r²SCAN+rVV10": [5.3, 6.7, 7.7], "optB88-vdW": [5.0, 6.4, 7.5], "RPBE": [6.1, 7.3, 8.2], "range": [1.1, 0.9, 0.7], "range_without_RPBE": [0.5, 0.4, 0.3]}}}, "in_rev-vdW-DF2": {"apart": {"CH2CH*": "C to 2 Al; C to 1 Al", "CH2C*": "C to 2 Al and 1 Zr; C to 1 Zr", "H*": "H to 2 Al"}, "along_the_path": {"before": {"eV_against_the_top_on_the_structures_mesh": -0.45, "parting_C1–H2_Å": 1.14, "bonded": "C to 2 Al and 1 Zr; H to 1 Zr; C to 1 Al"}, "top": {"eV_against_the_top_on_the_structures_mesh": 0.0, "parting_C1–H2_Å": 1.65, "bonded": "C to 2 Al and 1 Zr; H to 1 Al and 1 Zr; C to 1 Al"}, "after": {"eV_against_the_top_on_the_structures_mesh": -0.16, "parting_C1–H2_Å": 2.39, "bonded": "C to 2 Al and 1 Zr; H to 2 Al and 1 Zr; C to 1 Al"}}, "at_the_top": {"bonds_to_the_slab_Å": {"C1–Al(s)": [1.97, 2.12], "C1–Zr(s)": [2.33], "H2–Zr(s)": [1.97], "H2–Al(s)": [2.03], "C3–Al(s)": [2.18]}, "own_bonds_Å": {"C1–C3": 1.41, "C3–H4": 1.1, "C3–H5": 1.1}, "bader_charge_e": -2.04, "bader_charges_e": {"C1": -1.29, "H2": -0.43, "C3": -0.36, "H4": 0.02, "H5": 0.03}, "work_function_eV": {"clean": 4.21, "with_it": 4.15}, "d_band_centre_of_the_bonded_atoms_when_clean_eV": 1.24, "largest_move_of_a_slab_atom_Å": 0.25, "wavenumbers_cm-1": "865i 188 261 312 435 486 520 622 824 1015 1251 1405 1428 2920 3025", "structure_Å": "C1 0.00 0.00 0.58; H2 0.87 -1.40 0.49; C3 0.40 0.77 1.68; H4 1.46 0.81 1.98; H5 -0.30 1.09 2.46; Zr(s) 0.97 -0.80 -1.38; Al(s) -1.78 -0.36 -0.18; Al(s) 0.53 1.91 -0.17; Al(s) 1.47 -3.28 0.02"}}, "run_times": ["a search for a fragment's poses with the learned potential PET-MAD (89 atoms): 187 s on 16 vCPUs (Intel Xeon).", "a search for a step's saddles with the learned potential PET-MAD (89 atoms): 334 s on 16 vCPUs (AMD EPYC).", "rev-vdW-DF2 search for a saddle and its ends in our DFT code, with the learned potential PET-MAD choosing the steps (89 atoms): 1,019 s on 16 vCPUs (Intel Xeon).", "rev-vdW-DF2 relaxation of a slab in our DFT code (84 atoms): 34 s on 16 vCPUs (Intel Xeon).", "rev-vdW-DF2 single point on a slab in our DFT code, with a search for lower electronic states, 3 runs (84 to 89 atoms): 63 to 471 s each on 16 vCPUs (AMD EPYC, Intel Xeon).", "r²SCAN+rVV10 single point on a slab in our DFT code, with a search for lower electronic states, 2 runs (84 to 89 atoms): 99 to 137 s each on 16 vCPUs (AMD EPYC).", "optB88-vdW single point on a slab in our DFT code, with a search for lower electronic states, 2 runs (84 to 89 atoms): 56 to 79 s each on 16 vCPUs (AMD EPYC).", "RPBE single point on a slab in our DFT code, with a search for lower electronic states, 2 runs (84 to 89 atoms): 31 to 38 s each on 16 vCPUs (AMD EPYC).", "searches for saddles and their ends with a learned potential, and not DFT (89 atoms): 24 s on one shared H100.", "rev-vdW-DF2 force constants of an adsorbate by finite differences in our DFT code (89 atoms): 565 s on 16 vCPUs (AMD EPYC)."]}